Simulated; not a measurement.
{"formula": "ScHf2Ti3N6", "space_group": "C2/m", "property": "electric field gradients and quadrupole couplings", "method": {"name": "r²SCAN", "program": "dft", "known_error": "In our tests on 74 crystals, 83 quadrupole couplings of various elements lay typically 10% from the measured ones, and within 25% four times in five, though small ones can be far off."}, "notes": ["The gradients are for atoms at rest. Vzz is the tensor's principal value of largest size. A coupling is the size of eQVzz/h, for the isotope's tabulated quadrupole moment Q (Stone, IAEA, INDC(NDS)-0833, 2021). A site's number counts its element's sites in the structure's order.", "Spin–orbit coupling is left out, which can move the gradients at and beside Hf. In our tests it moved some heavy elements' by next to nothing, and Bi's in Bi₂Se₃ by over half."], "caution": "Some of these results are doubtful; see the notes after them.", "structure": {"cell": {"a": 13.479, "b": 3.103, "c": 6.187, "beta": 103}, "sites": [["Sc", "2a", 0, 0, 0], ["Hf", "4i", 0.3353, 0, 0.6695], ["Ti", "2c", 0, 0, 0.5], ["Ti", "4i", 0.3362, 0, 0.1687], ["N", "4i", 0.1651, 0, 0.5878], ["N", "4i", 0.1692, 0, 0.0785], ["N", "4i", 0.4982, 0, 0.2558]], "relaxed_in": "r²SCAN", "starting_structure": "a calculated one from the Alexandria database"}, "values": {"sites": {"Sc": {"Vzz_1e21_V_per_m2": -0.12, "asymmetry": 0.3, "Vzz_axis": "at 37° to its shortest bond (to N)", "isotope": "45Sc", "quadrupole_coupling_size_MHz": 0.638, "highest_NQR_line_MHz": 0.135}, "Hf": {"Vzz_1e21_V_per_m2": -0.72, "asymmetry": 0.14, "isotope": "177Hf", "quadrupole_coupling_size_MHz": 59.1, "highest_NQR_line_MHz": 12.6}, "Ti1": {"Vzz_1e21_V_per_m2": null}, "Ti2": {"Vzz_1e21_V_per_m2": -0.34, "asymmetry": 0.28, "isotope": "49Ti", "quadrupole_coupling_size_MHz": 2.02, "highest_NQR_line_MHz": 0.43}, "N1": {"Vzz_1e21_V_per_m2": 0.16, "asymmetry": 0.07, "isotope": "14N", "quadrupole_coupling_size_MHz": 0.08, "highest_NQR_line_MHz": 0.062}, "N2": {"Vzz_1e21_V_per_m2": 0.11, "asymmetry": 0.06, "isotope": "14N", "quadrupole_coupling_size_MHz": 0.052, "highest_NQR_line_MHz": 0.04}, "N3": {"Vzz_1e21_V_per_m2": -0.44, "asymmetry": 0.41, "isotope": "14N", "quadrupole_coupling_size_MHz": 0.218, "highest_NQR_line_MHz": 0.186}}}, "ground_state": {"method": "r²SCAN", "program": "dft", "energy_above_hull_meV_per_atom": 35, "magnetic_order": "none"}, "notes_on_the_results": {"notes": ["In 10²¹ V/m², Vzz comes out as −0.32 (asymmetry 0.04) at Ti1. That isn't given as a value, since it changes much with the k-points.", "At Sc, a coarser mesh of k-points changes the gradient by 13%.", "At Hf, Ti2, N1, N2 and N3, a coarser mesh of k-points may change the gradient by up to a quarter, or by 0.04 × 10²¹ V/m² where it is small."]}, "run_times": {"this_property": ["r²SCAN single point with electric field gradients, 2 runs (12 atoms): 15 s (756 k-points) and 25 s (1,440 k-points) on 16 vCPUs (AMD EPYC)."]}}